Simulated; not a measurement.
{"formula": "Li4Si2H", "space_group": "Cmmm", "property": "electric field gradients and quadrupole couplings", "method": {"name": "r²SCAN", "program": "dft", "known_error": "In our tests on 74 crystals, 83 quadrupole couplings of various elements lay typically 10% from the measured ones, and within 25% four times in five, though small ones can be far off."}, "notes": ["The gradients are for atoms at rest. Vzz is the tensor's principal value of largest size. A coupling is the size of eQVzz/h, for the isotope's tabulated quadrupole moment Q (Stone, IAEA, INDC(NDS)-0833, 2021). A site's number counts its element's sites in the structure's order.", "Our tests had no ²H."], "caution": "Some of these results are doubtful; see the notes after them.", "structure": {"cell": {"a": 3.746, "b": 11.752, "c": 4.124}, "sites": [["Li", "2a", 0, 0, 0], ["Li", "2c", 0.5, 0, 0.5], ["Li", "4i", 0, 0.3317, 0], ["Si", "4j", 0, 0.1865, 0.5], ["H", "2b", 0.5, 0, 0]], "relaxed_in": "r²SCAN", "starting_structure": "a calculated one from the Open Quantum Materials Database"}, "values": {"sites": {"Li1": {"Vzz_1e21_V_per_m2": 0.08, "asymmetry": 0.85, "Vzz_axis": "along c", "isotope": "7Li", "quadrupole_coupling_size_MHz": 0.075, "highest_NQR_line_MHz": 0.042}, "Li2": {"Vzz_1e21_V_per_m2": 0.05, "asymmetry": 0.16, "Vzz_axis": "along b", "isotope": "7Li", "quadrupole_coupling_size_MHz": 0.045, "highest_NQR_line_MHz": 0.023}, "Li3": {"Vzz_1e21_V_per_m2": -0.01}, "Si": {"Vzz_1e21_V_per_m2": -1.46, "asymmetry": 0.5}, "H": {"Vzz_1e21_V_per_m2": 0.15, "asymmetry": 0.43, "isotope": "2H", "quadrupole_coupling_size_MHz": 0.01, "highest_NQR_line_MHz": 0.009}}}, "ground_state": {"method": "r²SCAN", "program": "dft", "energy_above_hull_meV_per_atom": 0, "magnetic_order": "none"}, "notes_on_the_results": {"notes": ["At Si and H, a coarser mesh of k-points may change the gradient by up to a quarter, or by 0.04 × 10²¹ V/m² where it is small.", "At Li3 the asymmetry comes out as 0.05, with Vzz along a, and 7Li's coupling and highest NQR line as 0.013 and 0.007 MHz. Only Vzz is given as a value, and it shows only that the gradient is near zero, since in a metal so small a one may be mostly the k-mesh's noise.", "Where the asymmetry is near 1, Vzz's sign and axis say little."]}, "run_times": {"this_property": ["r²SCAN single point with electric field gradients, 2 runs (7 atoms): 4 s (2,112 k-points) and 8 s (4,200 k-points) on 16 vCPUs (AMD EPYC)."]}}